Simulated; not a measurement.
{"formula": "HfP2S6", "space_group": "Fdd2", "property": "Pockels effect", "method": {"name": "r²SCAN perturbation theory for χ⁽²⁾, the Raman tensors and the Born charges, and r²SCAN+rVV10 finite displacements for the vibrations at Γ, in a clamped cell at 0 K and at low optical frequency", "program": "The DFT code, with our own scripts for combining those by Veithen, Gonze and Ghosez's formula", "known_error": "In our tests on ten bulk crystals with gaps over 1.5 eV in r²SCAN, a main entry was typically 16% from the measured one and 0.6 to 1.3 times it, but three or four times off against films of AlN and GaN, and other entries were rougher."}, "notes": ["r is in Voigt's notation, with x, y and z along a, b and c. Symmetry gives the entries that aren't listed, and all change sign in the inverted crystal.", "Each largest value is over all polarisations of the light and directions of the field. The field's sense, which isn't given, is the one that makes r positive, and its parts' signs follow that.", "A field E changes the refractive index n by −n³rE/2.", "The values leave out spin–orbit coupling.", "The remaining notes are on the crystal's structure and ground state.", "The gap in r²SCAN+rVV10 is typically 20 to 30% too narrow, by our tests."], "values": {"largest_r_pm_per_V": 4.35, "largest_n3r_pm_per_V": 48.5, "largest_n3r_over_the_permittivity_along_the_field_pm_per_V": 5.94, "of_the_largest_r": {"light_polarised": "along b", "field": "along c", "electrons_part_pm_per_V": 2.47, "ions_part_pm_per_V": 1.87, "clamped_permittivity_along_the_field": 9.94, "vibrations_that_give_most": [{"frequency_cm-1": 282, "part_pm_per_V": 1.09, "kinetic_energy": "92% on S"}, {"frequency_cm-1": 256, "part_pm_per_V": 1.07, "kinetic_energy": "94% on S"}, {"frequency_cm-1": 391, "part_pm_per_V": -0.58, "kinetic_energy": "82% on S and 18% on P"}]}, "of_the_largest_n3r": {"light_polarised": "along c", "field": "along c", "refractive_index": 2.38, "r_pm_per_V": 3.6, "electrons_part_pm_per_V": 0.83, "ions_part_pm_per_V": 2.77, "vibrations_that_give_most": [{"frequency_cm-1": 256, "part_pm_per_V": 0.91, "kinetic_energy": "94% on S"}, {"frequency_cm-1": 282, "part_pm_per_V": 0.78, "kinetic_energy": "92% on S"}]}, "of_the_largest_n3r_over_the_permittivity": {"light_polarised": "at θ = 38° from z and φ = 90° from x", "field": "at θ = 84° from z and φ = −90° from x", "refractive_index": 2.293, "r_pm_per_V": 3.64, "electrons_part_pm_per_V": 1.94, "ions_part_pm_per_V": 1.7, "clamped_permittivity_along_the_field": 7.38, "vibrations_that_give_most": [{"frequency_cm-1": 295, "part_pm_per_V": 1.02, "kinetic_energy": "77% on S and 19% on P"}, {"frequency_cm-1": 88, "part_pm_per_V": 0.28, "kinetic_energy": "90% on S"}]}, "r_pm_per_V": {"r23": 4.35, "r42": 3.71, "r33": -3.6, "r13": 1.62, "r51": 0.42}, "electrons_parts_pm_per_V": {"r23": 2.47, "r42": 2.05, "r33": -0.83, "r13": 0.0, "r51": 0.0}, "ions_parts_pm_per_V": {"r23": 1.87, "r42": 1.66, "r33": -2.77, "r13": 1.62, "r51": 0.42}, "refractive_indices_for_light_polarised": {"along a": 1.998, "along b": 2.167, "along c": 2.38}}, "structure": {"cell": {"a": 7.678, "b": 11.352, "c": 21.563}, "sites": [["Hf", "8a", 0, 0, 0], ["P", "16b", 0.1121, 0.0615, 0.1615], ["S", "16b", 0.0137, 0.2226, 0.9858], ["S", "16b", 0.0091, 0.2254, 0.1694], ["S", "16b", 0.012, 0.2726, 0.331]], "relaxed_in": "r²SCAN+rVV10", "starting_structure": "a calculated one from the Materials Project"}, "ground_state": {"method": "r²SCAN+rVV10", "program": "dft", "energy_above_hull_meV_per_atom": 0, "magnetic_order": "none"}, "notes_on_the_results": {"notes": ["The electrons' response keeps r²SCAN's own gap, which is about 2.6 eV on its k-mesh, though a mesh can miss the band edges. The cell is clamped, as above its acoustic resonances, so the part that a piezoelectric strain adds is left out."]}, "run_times": {"this_property": ["r²SCAN DFPT Raman tensors and χ⁽²⁾ with their ground state (18 atoms, 24 k-points, further k-points of its own for the field's response): 3.2 min on 16 vCPUs (AMD EPYC).", "r²SCAN+rVV10 finite-difference Γ-point phonons with their ground state (18 atoms, 32 k-points): 2.0 min on 16 vCPUs (AMD EPYC).", "r²SCAN DFPT permittivity and Born charges with their ground state (18 atoms, 32 k-points, further k-points of its own for the field's response): 76 s on 4 vCPUs (Intel Xeon Platinum 8488C).", "Together these used 89 vCPU-minutes."]}}